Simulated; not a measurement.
{"formula": "Lu2Ge2O7", "space_group": "P4_12_12", "property": "surface energy and band edges", "of": {"face": "(0 0 1)", "terminations": ["half a plane of O, with O at 0.54 Å and O at 0.86 Å beneath it as cut", "half a plane of O, with O at 0.54 Å and O at 0.86 Å beneath it as cut"]}, "method": {"name": "r²SCAN on a slab", "program": "dft"}, "notes": ["The cut leaves half of one plane on each side, and a face that ends in a whole plane can have very different values.", "The cut breaks 8.8 Lu–O (2.21 to 2.34 Å) and 2.2 Ge–O (1.76 Å) bonds per nm², for the two new faces together.", "The slab's two sides end in the same planes, but their atoms may lie differently, so its energy and stress are their means, and any pair of numbers has one for each.", "The slab is bare and stoichiometric. A learned potential (PET-OMat) chose its cut and starting positions, from which r²SCAN relaxed it, with its middle held.", "The remaining notes are on the crystal's structure and ground state.", "A real form can lie above another if it is made at high pressure or temperature. DFT can also misrank two forms, as r²SCAN puts rutile above anatase, and hcp Co above bcc.", "The gap in r²SCAN is typically 20 to 30% too narrow, by our tests."], "caution": "Some of these results are doubtful; see the notes after them.", "values": {"mean_surface_energy_J_per_m2": null, "ionisation_energy_eV": null, "electron_affinity_eV": null}, "structure": {"cell": {"a": 6.726, "c": 12.235}, "sites": [["Lu", "8b", 0.1271, 0.3559, 0.1143], ["Ge", "8b", 0.101, 0.1496, 0.6322], ["O", "4a", 0.8045, 0.8045, 0], ["O", "8b", 0.0362, 0.0783, 0.871], ["O", "8b", 0.0646, 0.6624, 0.1793], ["O", "8b", 0.1429, 0.3216, 0.2938]], "relaxed_in": "r²SCAN", "starting_structure": "a calculated one from the Materials Project", "slab": {"atoms": 176, "thickness_A": 24.5, "surface_cell": {"a": 6.73, "b": 13.45, "gamma": 90.0}}}, "ground_state": {"method": "r²SCAN", "program": "dft", "energy_above_hull_meV_per_atom": 18, "magnetic_order": "none"}, "notes_on_the_results": {"notes": ["More than 3.5 Å below the face, neighbouring atoms move 0.5 Å against each other as the slab relaxes, so it may no longer be a piece of this crystal. So its figures are unreliable, and none is given as a value.", "The remaining notes are on the crystal's structure and ground state.", "The crystal lies 18 meV per atom above another structure of this formula, one built by analogy with a form of Ho₂Ge₂O₇, in space group Fd-3m."], "on_the_method": {"known_error": "None applies, since it gives no value."}}, "run_times": {"this_property": ["The learned potential PET-OMat, first guess at the structure, which DFT may not use (44 atoms): 13 s on 4 vCPUs (AMD EPYC).", "The learned potential PET-OMat, screening and relaxations of candidate slabs, 4 runs: from 3.5 min (at most 128 atoms, 1 face) to 17 min (at most 200 atoms, 9 faces) on 16 vCPUs (AMD EPYC), summing to 34 min.", "r²SCAN relaxation in a fixed cell, 8 runs (6 k-points, cell with vacuum): from 1.7 min (88 atoms, 6 steps) to 7.9 min (176 atoms, 7 steps) on 16 vCPUs (AMD EPYC), summing to 30 min.", "r²SCAN single point, 13 runs: from 23 s (88 atoms, 2 k-points, cell with vacuum) to 7.8 min (88 atoms, 270 k-points) on 16 vCPUs (AMD EPYC), summing to 29 min.", "r²SCAN single point, 2 runs (44 atoms): 61 s (30 k-points) and 62 s (24 k-points) on 4 vCPUs (AMD EPYC).", "r²SCAN single point (176 atoms, 45 k-points, cell with vacuum): 19 min on 32 vCPUs (AMD EPYC).", "r²SCAN single point with band energies, 4 runs (6 k-points, cell with vacuum): from 4.4 min (132 atoms, bands at 14 k-points) to 10 min (176 atoms, bands at 17 k-points) on 16 vCPUs (AMD EPYC), summing to 24 min.", "r²SCAN single point with band energies, 2 runs (44 atoms, bands at 1 k-point): 30 s (8 k-points) and 37 s (18 k-points) on 4 vCPUs (AMD EPYC).", "HSE06 single point (44 atoms, 8 k-points): 42 s on 16 vCPUs (AMD EPYC).", "HSE06 single point (88 atoms, 2 k-points, cell with vacuum): 95 min on 32 vCPUs (AMD EPYC).", "HSE06 single point (88 atoms, 2 k-points, cell with vacuum): 73 min on 16 vCPUs (AMD EPYC).", "Together these used 112 vCPU-hours.", "These runs were for 4 cuts of its faces together."]}}